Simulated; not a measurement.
{"formula": "Gd3UO4Cl4", "space_group": "Pmm2", "property": "altermagnetism and spin splitting", "method": {"name": "r²SCAN+U (U = 1 eV on uranium)", "program": "dft", "known_error": "Its classing of a given order agreed with a second analysis for all 137 antiferromagnets in our tests, so it is as sure as the calculated order and structure."}, "notes": ["These values belong to the calculated collinear order, which may well not be the real one, and another order would have others.", "The values leave out spin–orbit coupling.", "The remaining notes are on the crystal's structure and ground state.", "The moments on uranium are the spins alone, without the orbital moment, which opposes the spin and is usually as large or larger. The real moments on uranium, and their order, may be quite different, or they may vanish.", "In our tests on UO₂, CeO₂ and CeF₃, the gap in r²SCAN+U was about 1 to 3 eV too narrow (against the measured gaps in Chen and Kaltsoyannis, J. Phys. Chem. C 126, 11426, 2022; Lukens et al., Chemical Science, 2023; and Itoh et al., Journal of Luminescence, 2009).", "With spin–orbit coupling a gap in r²SCAN+U is usually too narrow, so it needn't be nearer the real one than the gap without.", "r²SCAN+U can choose the wrong magnetic order, or give one to a crystal that really has none."], "caution": "The crystal's structure or ground state is in some doubt; see the notes after the results.", "structure": {"cell": {"a": 3.97, "b": 7.907, "c": 6.834}, "sites": [["Gd", "1a", 0, 0, 0], ["Gd", "2h", 0.5, 0.2493, 0.3347], ["U", "1b", 0, 0.5, -0.0197], ["O", "1c", 0.5, 0, 0.1658], ["O", "1d", 0.5, 0.5, 0.1697], ["O", "2g", 0, 0.2469, 0.1684], ["Cl", "1a", 0, 0, 0.5348], ["Cl", "1b", 0, 0.5, 0.53], ["Cl", "2h", 0.5, 0.2461, 0.795]], "relaxed_in": "r²SCAN+U (U = 1 eV on uranium)", "starting_structure": "a calculated one, made by putting other elements into a structure from the Materials Project or the Crystallography Open Database and relaxing it with the learned potential PET-OMat"}, "values": {"is_altermagnet": false, "largest_spin_moment_within_a_sphere_μB": 6.85}, "ground_state": {"method": "r²SCAN+U", "program": "dft", "energy_above_hull_meV_per_atom": 7, "magnetic_order": "antiferromagnetic", "kind_of_order_is_decided_in_this_method": false}, "notes_on_the_results": {"notes": ["In the calculated order, U spins are parallel out to 3.97 Å, and opposed in all of the U–U pairs at 6.83 Å and in 2/3 at 7.90 Å. In the calculated order, Gd spins are opposed in all of the Gd1–Gd2 pairs at 3.61 Å and in none of the Gd2–Gd2 pairs at 3.94 Å. An element's sites are numbered as they come in the structure. The real crystal's pattern can be another.", "It isn't an altermagnet, since a translation takes one spin's atoms to the other's, which makes the two spins' bands the same at every k-point. None of the orders that were searched is one.", "The remaining notes are on the crystal's structure and ground state.", "The magnetic order is undecided, since the lowest states are too close to rank with confidence."]}}